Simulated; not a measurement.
{"formula": "La6PdTe5", "space_group": "C2/m", "property": "relaxed structure and formation energy", "method": {"name": "r²SCAN+rVV10", "program": "dft"}, "notes": ["A learned potential took the relaxation's first steps, and DFT finished it. No distortion of lower symmetry was looked for, except any that an order of spins or orbitals brings, so the crystal may be unstable against one.", "The values with spin–orbit coupling rest on a further run, with no atom moved. All the others leave it out.", "The hull is built from a list of measured and predicted phases of these elements, in the same method. Most of those were relaxed by a learned potential and then loosely by DFT, which in a few left the potential's cell as it was.", "In our tests the cohesive energies of 22 transition metals missed by 0.4 eV per atom on average, and a compound carries its elements' errors in proportion.", "The states at the Fermi level are averaged over about 0.1 eV.", "A label such as La1 counts that element's sites, in the structure's order.", "Our list of phases has no other structure of this formula, so none was compared."], "values": {"formation_energy_eV_per_atom": -1.652, "energy_above_hull_meV_per_atom": 20, "cohesive_energy_eV_per_atom": 5.18, "band_gap_eV": 0.0, "states_at_fermi_level_per_eV_per_atom": 0.52, "unenhanced_sommerfeld_coefficient_mJ_per_K2_per_mol_of_atoms": 1.21, "density_g_per_cm3": 6.63, "volume_Å3_per_atom": 32.91, "magnetic_order": "none", "formation_energy_with_spin_orbit_eV_per_atom": -1.647, "band_gap_with_spin_orbit_eV": 0.0, "states_at_fermi_level_with_spin_orbit_per_eV_per_atom": 0.51, "dimensions_of_bonding": 3, "is_polar": false, "nearest_neighbours_Å": {"La–Pd": 3.01, "La–Te": 3.21}, "neighbours": {"La1": "1 Pd at 3.12 Å and 5 Te (2 at 3.22, 2 at 3.27 and 1 at 3.32 Å)", "La2": "1 Pd at 3.01 Å and 5 Te at 3.21 to 3.29 Å", "Pd": "6 La (4 at 3.01 and 2 at 3.12 Å) [octahedron]", "Te1": "6 La (4 at 3.21 and 2 at 3.32 Å)", "Te2": "6 La (4 at 3.22 and 2 at 3.23 Å)", "Te3": "6 La (2 at 3.23, 2 at 3.27 and 2 at 3.29 Å)"}, "lowest_mixture_of_other_formulas": [{"formula": "LaTe", "space_group": "Fm-3m", "share_of_atoms": 0.833, "formation_energy_eV_per_atom": -1.842, "structure_is_from": "the Materials Project"}, {"formula": "LaPd", "space_group": "Cmcm", "share_of_atoms": 0.167, "formation_energy_eV_per_atom": -0.822, "structure_is_from": "the Materials Project"}], "energy_above_that_mixture_meV_per_atom": 20}, "structure": {"cell": {"a": 7.881, "b": 13.563, "c": 7.853, "beta": 109.78}, "sites": [["La", "4i", 0.236, 0, 0.7516], ["La", "8j", 0.2339, 0.1572, 0.2346], ["Pd", "2a", 0, 0, 0], ["Te", "2d", 0, 0.5, 0.5], ["Te", "4g", 0, 0.3356, 0], ["Te", "4h", 0, 0.1775, 0.5]], "relaxed_in": "r²SCAN+rVV10", "before_relaxation": {"source": "a calculated one from the Alexandria database", "space_group": "C2/m", "cell": {"a": 7.897, "b": 13.608, "c": 7.868, "beta": 109.67}, "sites": [["La", "4i", 0.237, 0, 0.7517], ["La", "8j", 0.2362, 0.1591, 0.2365], ["Pd", "2a", 0, 0, 0], ["Te", "2d", 0, 0.5, 0.5], ["Te", "4g", 0, 0.3358, 0], ["Te", "4h", 0, 0.1763, 0.5]]}}, "notes_on_the_results": {"notes": ["Through its 5 Te, each La shares edges with 8 La, and corners with 9 La (La–Te–La 82 to 180°). That count leaves out Pd.", "The formation energy is relative to double hcp La, fcc Pd (ferromagnetic in r²SCAN+rVV10, unlike the real metal; the moments lower that metal by about 10 meV per Pd atom) and trigonal Te.", "The relaxed crystal is itself among the listed phases, one from Alexandria.", "No lower state came from starting with parallel or opposed spins."], "on_the_method": {"known_error": "On compounds with a large volume per atom in our tests, it missed measured formation enthalpies by 0.06 eV per atom and volumes by 1.7% on average. Its competing phases and elements may have used any of our builds. Put on one zero, their energies agreed within 0.13 meV per atom in nine of ten, but about one magnetic run in fifty ended in another state."}}, "run_times": {"relaxation_and_ground_state": ["The learned potential PET-MAD, first guess at the structure, which DFT may not use (12 atoms): 13 s on 4 vCPUs (AMD EPYC).", "r²SCAN+rVV10 single point (12 atoms, 3×3×3 k-mesh, spin-polarised): 38 s on 4 vCPUs (AMD EPYC).", "r²SCAN+rVV10 single point, 11 runs: from 8 s (12 atoms, 84 k-points, spin-polarised, light settings) to 38 s (24 atoms, 48 k-points, spin-polarised, light settings) on 16 vCPUs (AMD EPYC), summing to 3.4 min.", "r²SCAN+rVV10 relaxation (12 atoms, 96 k-points, 5 steps): 20 s on 16 vCPUs (AMD EPYC).", "r²SCAN+rVV10 single point with band energies (12 atoms, 5×5×5 k-mesh, bands at 185 k-points): 24 s on 16 vCPUs (AMD EPYC).", "r²SCAN+rVV10 single point with density of states (12 atoms, 60 k-points, 480-point k-mesh for the density of states): 22 s on 16 vCPUs (AMD EPYC).", "r²SCAN+rVV10+SOC single point with density of states (12 atoms, 60 k-points, 480-point k-mesh for the density of states): 86 s on 16 vCPUs (AMD EPYC).", "Together these used 98 vCPU-minutes."]}}